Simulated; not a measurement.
{"formula": "Rb", "space_group": "Im-3m", "property": "relaxed structure and ground state", "method": {"name": "BEEF-vdW", "program": "VASP 6.6.1", "in_general": "The crystal is relaxed with density functional theory in VASP, a plane-wave PAW code, using BEEF-vdW, a nonlocal van der Waals functional that was trained on molecules, solids and surfaces, with spin. DFT starts from a learned potential's guess (PET-MAD or PET-OMat) where that lies near the starting structure, and from the starting structure too where the guess goes far. A few collinear magnetic orders are tried wherever a moment survives, and the relaxation keeps the starting symmetry unless such an order lowers it. All this is at 0 K, for perfectly ordered crystals, without zero-point energy, spin–orbit coupling or a Hubbard U. VASP gives the energies, forces and stresses, and our own optimiser moves the atoms and the cell, with the stress corrected for the finite cutoff."}, "values": {"volume_Å3_per_atom": 94.05, "density_g_per_cm3": 1.51, "formation_energy_eV_per_atom": 0.0, "band_gap_eV": 0.0, "magnetic_order": "none"}, "structure": {"cell": {"a": 5.73}, "sites": [["Rb", "2a", 0, 0, 0]], "relaxed_in": "BEEF-vdW", "starting_structure": "a measured one from the Crystallography Open Database", "before_relaxation": {"space_group": "Im-3m", "cell": {"a": 5.609}, "sites": [["Rb", "2a", 0, 0, 0]]}}, "measured": ["Measured at 77 K: a = 5.609 Å (Kelly and Pearson, Canadian Journal of Physics, 1955; COD 9012877). The relaxed volume is 6.6% larger."], "notes_on_the_results": {"notes": ["Relaxed Rb: space group Im-3m, 1 atom in the primitive cell, 94.05 Å³ per atom, 1.51 g/cm³", "Neighbours: Rb has 8 Rb at 4.96 Å [cube].", "Formation energy: 0.000 eV per atom, from bcc Rb (space group Im-3m).", "Magnetism: no moments survive from a start with parallel spins. The first, coarse run had moments, which died in the relaxation.", "Band gap (BEEF-vdW): none, so it is a metal. The density of states at the Fermi level, averaged over about 0.1 eV, is 0.92 per eV per atom."]}, "run_times": {"this_calculation": ["VASP, BEEF-vdW single point (1 atom, 4×4×4 k-mesh, spin-polarised, light settings): 25 s on 16 vCPUs (AMD EPYC).", "The learned potential PET-OMat, finite-difference Hessian to precondition DFT's relaxation, 3 runs (1 atom): 8 to 10 s each on 4 vCPUs (Intel Xeon), summing to 27 s.", "VASP, BEEF-vdW relaxation, 3 runs (1 atom, 3 steps): from 52 s (11×11×11 k-mesh) to 1.9 min (8×8×8 k-mesh, spin-polarised) on 16 vCPUs (AMD EPYC), summing to 4.2 min.", "VASP, BEEF-vdW single point with band energies (1 atom, 8×8×8 k-mesh, bands at 68 k-points): 29 s on 16 vCPUs (AMD EPYC).", "Together these used 83 vCPU-minutes."]}}